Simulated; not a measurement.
{"formula": "Sr11P10", "space_group": "I4/mmm", "property": "magnetic moments under pressure", "method": {"name": "r²SCAN+rVV10, from cells of slightly less and more volume with the shape and atoms relaxed, at 0 K", "program": "dft", "known_error": "In our tests of r²SCAN on three strongly magnetic metals, the net moment's fall with pressure was within 12% of the measured one in two of them, but three times too small in YFe₂, and in 29 crystals whose d ln m/d ln V was 1 or more, another meta-GGA found no magnetic order in half, and typically differed by a factor of two in the rest."}, "caution": "Some of these results are doubtful; see the notes after them.", "structure": {"cell": {"a": 11.422, "c": 16.97}, "sites": [["Sr", "4e", 0, 0, 0.3385], ["Sr", "8h", 0.1671, 0.1671, 0], ["Sr", "16n", 0, 0.2536, 0.1882], ["Sr", "16n", 0, 0.3277, 0.3954], ["P", "4d", 0, 0.5, 0.25], ["P", "4e", 0, 0, 0.1233], ["P", "8h", 0.3983, 0.3983, 0], ["P", "8i", 0.3545, 0, 0], ["P", "16m", 0.2147, 0.2147, 0.3086]], "relaxed_in": "r²SCAN+rVV10", "starting_structure": "a guess, made by putting other elements into another crystal's structure, and relaxing or resizing it with learned potentials"}, "values": {"log_moment_slope_with_log_volume": null, "hydrostatic_bulk_modulus_GPa": null}, "ground_state": {"method": "r²SCAN+rVV10", "program": "dft", "energy_above_hull_meV_per_atom": 67, "magnetic_order": "ferrimagnetic", "kind_of_order_is_decided_in_this_method": false}, "notes_on_the_results": {"notes": ["Under pressure the cell's shape doesn't follow smoothly, so the numbers that follow may be far off, and don't count as results. With 2% less and more volume (steps of 0.02 in ln V), and the shape and atoms relaxed, in the same magnetic order, the pressure changes by +0.97 and −0.87 GPa, which is a bulk modulus of 45.9 GPa. Each 1% of volume changes a by 0.36% and c by 0.29%. The moments are too weak for a slope, at 0.041 μB per atom. From the squeezed cell to the stretched one, the integral of the spin density's size is 0.048, 0.041 and 0.034 μB per atom.", "Its elastic constants didn't settle whether the structure is mechanically stable, and these results are for it with its symmetry kept.", "The remaining notes are on the crystal's structure and ground state.", "The magnetic order is undecided, since the lowest states are too close to rank with confidence. DFT often gives a metal weak moments that the real one lacks, so this one's may not be real.", "The ground state's Fermi level lies about 0.6 eV below a gap of about 0.6 eV, with 4 holes between them for every 42 atoms."]}, "run_times": {"this_property": ["r²SCAN+rVV10 relaxation in a fixed cell, 7 runs (42 atoms, 72 k-points, spin-polarised): from 2.8 min (5 steps) to 6.8 min (7 steps) on 16 vCPUs (Intel Xeon), summing to 31 min."]}}